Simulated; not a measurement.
{"formula": "Sc6Ge2AsS3", "space_group": "C2/m", "property": "electric field gradients and quadrupole couplings", "method": {"name": "r²SCAN", "program": "dft", "known_error": "In our tests on 74 crystals, 83 quadrupole couplings of various elements lay typically 10% from the measured ones, and within 25% four times in five, though small ones can be far off."}, "notes": ["The gradients are for atoms at rest. Vzz is the tensor's principal value of largest size. A coupling is the size of eQVzz/h, for the isotope's tabulated quadrupole moment Q (Stone, IAEA, INDC(NDS)-0833, 2021). A site's number counts its element's sites in the structure's order."], "caution": "Some of these results are doubtful; see the notes after them.", "structure": {"cell": {"a": 16.576, "b": 3.791, "c": 7.618, "beta": 103.53}, "sites": [["Sc", "4i", 0.1665, 0, 0.5832], ["Sc", "4i", 0.1671, 0, 0.0865], ["Sc", "4i", 0.4979, 0, 0.7489], ["Ge", "4i", 0.3331, 0, 0.6662], ["As", "2a", 0, 0, 0], ["S", "2c", 0, 0, 0.5], ["S", "4i", 0.3345, 0, 0.1656]], "relaxed_in": "r²SCAN", "starting_structure": "a calculated one from the Alexandria database"}, "values": {"sites": {"Sc1": {"Vzz_1e21_V_per_m2": 0.29, "asymmetry": 0.12, "isotope": "45Sc", "quadrupole_coupling_size_MHz": 1.56, "highest_NQR_line_MHz": 0.334}, "Sc2": {"Vzz_1e21_V_per_m2": 0.9, "asymmetry": 0.29, "isotope": "45Sc", "quadrupole_coupling_size_MHz": 4.79, "highest_NQR_line_MHz": 1.02}, "Sc3": {"Vzz_1e21_V_per_m2": -1.01, "asymmetry": 0.17, "isotope": "45Sc", "quadrupole_coupling_size_MHz": 5.38, "highest_NQR_line_MHz": 1.15}, "Ge": {"Vzz_1e21_V_per_m2": -1.09, "asymmetry": 0.5, "isotope": "73Ge", "quadrupole_coupling_size_MHz": 5.19, "highest_NQR_line_MHz": 0.847}, "As": {"Vzz_1e21_V_per_m2": 0.66, "asymmetry": 0.62, "Vzz_axis": "at 48° to its shortest bond (to Sc)", "isotope": "75As", "quadrupole_coupling_size_MHz": 4.94, "highest_NQR_line_MHz": 2.62}, "S1": {"Vzz_1e21_V_per_m2": -1.1, "asymmetry": 0.09, "isotope": "33S", "quadrupole_coupling_size_MHz": 1.84, "highest_NQR_line_MHz": 0.922}, "S2": {"Vzz_1e21_V_per_m2": -1.15, "asymmetry": 0.06, "isotope": "33S", "quadrupole_coupling_size_MHz": 1.93, "highest_NQR_line_MHz": 0.964}}}, "ground_state": {"method": "r²SCAN", "program": "dft", "energy_above_hull_meV_per_atom": 12, "magnetic_order": "none"}, "notes_on_the_results": {"notes": ["At As, a coarser mesh of k-points changes the gradient by 9%.", "By Löwdin's projections, As's p orbital along the axis of Vzz holds 1.40 electrons, and the two across it 1.38 each on average. These counts move charge from anions to cations, so they compare only between sites with like neighbours, and to about 0.03 electron. In our tests an imbalance of under 0.2 electron followed the gradient poorly.", "At Sc1, Sc2, Sc3, Ge, S1 and S2, a coarser mesh of k-points may change the gradient by up to a quarter, or by 0.04 × 10²¹ V/m² where it is small."]}, "run_times": {"this_property": ["r²SCAN single point with electric field gradients, 2 runs (12 atoms): 13 s (450 k-points) and 29 s (972 k-points) on 16 vCPUs (AMD EPYC).", "r²SCAN single point (12 atoms, 450 k-points): 19 s on 16 vCPUs (AMD EPYC).", "Together these used 16 vCPU-minutes."]}}